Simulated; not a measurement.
{"series": "Loss of Cl from MMe2Cl2 as a radical, in the gas", "what_changes": "the central atom, M", "about": "These values are gathered from the members' own records, and the series may have further members that aren't given here. A pair of members is compared in the methods that have both. The methods disagree on it if two put it in opposite orders, each by more than any stated margin, and it's otherwise too close to tell if one is within that margin. Signs are counted likewise. A percentage is null where the mean size is within the margin. Agreement between methods doesn't show that they're right.", "quantities": [{"quantity": "the reaction's enthalpy at 298 K, in kJ/mol", "methods_and_checks": ["Single points, in Gaussian bases, on PBE0-D3(BJ) structures, with shared vibrational and spin–orbit terms. CCSD(T) is in a triple-zeta basis, with MP2's correction to quadruple zeta. A member may never have been made. The check that follows covers only the members that are marked as within it. On 36 measured main-group bond enthalpies (nearly all to H, halogens or alkyls, and none of them to Ga or In), ωB97M-V is off by a mean of 10 kJ/mol (3.1%), and passes the marks that were set beforehand."], "members": [{"member": "SiMe2Cl2", "note": "It's within the check.", "ωB97M-V": 489.6, "PBE0-D3(BJ)": 469.9, "r²SCAN-D4": 469.6, "ωB97M(2)": 483.8, "CCSD(T)": 476.1}, {"member": "GeMe2Cl2", "note": "It's within the check.", "ωB97M-V": 416.3, "PBE0-D3(BJ)": 412.3, "r²SCAN-D4": 410.8, "ωB97M(2)": 420.3, "CCSD(T)": 415.1}, {"member": "SnMe2Cl2", "note": "It's within the check.", "ωB97M-V": 396.3, "PBE0-D3(BJ)": 391.0, "r²SCAN-D4": 389.7, "ωB97M(2)": 397.6, "CCSD(T)": 391.8}], "agreement": {"margin": 4.0, "all methods": {"on_each_member's_sign": {"agree": 3, "disagree": 0}, "on_each_pair's_order": {"agree": 3, "disagree": 0}}, "PBE0-D3(BJ) against ωB97M-V": {"on_each_member's_sign": {"agree": 3, "disagree": 0}, "on_each_pair's_order": {"agree": 3, "disagree": 0}, "mean_difference": -9.67, "mean_absolute_difference_as_percent_of_the_mean_size": 2.2, "mean_absolute_difference_in_changes_between_members_as_percent_of_their_mean_size": 16.8}, "r²SCAN-D4 against ωB97M-V": {"on_each_member's_sign": {"agree": 3, "disagree": 0}, "on_each_pair's_order": {"agree": 3, "disagree": 0}, "mean_difference": -10.7, "mean_absolute_difference_as_percent_of_the_mean_size": 2.5, "mean_absolute_difference_in_changes_between_members_as_percent_of_their_mean_size": 15.5}, "ωB97M(2) against ωB97M-V": {"on_each_member's_sign": {"agree": 3, "disagree": 0}, "on_each_pair's_order": {"agree": 3, "disagree": 0}, "mean_difference": -0.167, "mean_absolute_difference_as_percent_of_the_mean_size": 0.9, "mean_absolute_difference_in_changes_between_members_as_percent_of_their_mean_size": 10.5}, "CCSD(T) against ωB97M-V": {"on_each_member's_sign": {"agree": 3, "disagree": 0}, "on_each_pair's_order": {"agree": 3, "disagree": 0}, "mean_difference": -6.4, "mean_absolute_difference_as_percent_of_the_mean_size": 1.5, "mean_absolute_difference_in_changes_between_members_as_percent_of_their_mean_size": 13.2}}}, {"quantity": "the length of the bond that breaks, in Å", "methods_and_checks": ["Relaxed in PBE0-D3(BJ), in the DFT code. On 33 measured gas-phase bond lengths, PBE0-D3(BJ) is off by a mean of 0.009 Å (0.5%), and passes the marks that were set beforehand."], "members": [{"member": "SiMe2Cl2", "PBE0-D3(BJ)": 2.06}, {"member": "GeMe2Cl2", "PBE0-D3(BJ)": 2.157}, {"member": "SnMe2Cl2", "PBE0-D3(BJ)": 2.337}]}]}